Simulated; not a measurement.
{"formula": "KMnF4", "space_group": "P2_1/c", "property": "Bader charges", "method": {"name": "r²SCAN+U (U = 1.7 eV on Mn), with Bader's analysis of the density", "program": "our DFT code", "known_error": "In our tests on over 100 crystals, our DFT code's and VASP's mean charges of an element differed by 0.01 e in the median, and by about 0.3 e at most, in perchlorates, where our DFT code's match a calculation with all the electrons."}, "notes": ["A Bader charge is not an oxidation state: in a salt it's usually smaller, and in an alloy it also counts how the atoms share the space.", "Our own script averages the atoms' charges, and gives any maximum of the density on a bond between two like atoms of a non-metal or metalloid to those atoms.", "The remaining notes are on the crystal's structure and ground state.", "In our tests on five chlorides and bromides, the gap in r²SCAN with a U was up to 1.5 eV too narrow. We have tested no fluoride, whose gap may be several eV too narrow.", "r²SCAN+U can choose the wrong magnetic order, or give one to a crystal that really has none."], "caution": "The crystal's structure or ground state is in some doubt; see the notes after the results.", "values": {"mean_charges_e": {"K": 0.91, "Mn": 2.04, "F": -0.74}, "mean_basin_volumes_Å3": {"K": 18.9, "Mn": 7.7, "F": 14.7}}, "structure": {"cell": {"a": 5.753, "b": 7.673, "c": 7.731, "beta": 90.62}, "sites": [["K", "4e", 0.4867, 0.1932, 0.2466], ["Mn", "2a", 0, 0, 0], ["Mn", "2c", 0, 0, 0.5], ["F", "4e", 0.0978, 0.5205, 0.2332], ["F", "4e", 0.1214, 0.2305, 0.0018], ["F", "4e", 0.2907, 0.5624, 0.9338], ["F", "4e", 0.2896, 0.5785, 0.5555]], "relaxed_in": "r²SCAN+U (U = 1.7 eV on Mn)", "starting_structure": "a measured one from the Crystallography Open Database"}, "ground_state": {"method": "r²SCAN+U", "program": "our DFT code", "energy_above_hull_meV_per_atom": 0, "magnetic_order": "ferromagnetic", "kind_of_order_is_decided_in_this_method": false}, "notes_on_the_results": {"notes": ["The remaining notes are on the crystal's structure and ground state.", "The magnetic order is undecided, since the lowest states are too close to rank with confidence."]}, "run_times": {"this_property": ["Our DFT code, r²SCAN+U single point with Bader charges (24 atoms, 128 k-points, spin-polarised): 60 s on 16 vCPUs (AMD EPYC)."]}}